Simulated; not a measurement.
{"capacitor": "A film of polar (Pca2₁) HfO₂ (001), 10 cation planes thick, at the polar bulk's lattice, between W(110) electrodes", "model": "It's a periodic stack at 0 K, which starts as one domain with abrupt, coherent interfaces, though the search may move their outermost anions. One slab of the electrode joins the film's top to the next image's bottom, which shorts the capacitor. The cell's area is 78.5 Å², each plane has 6 of the film's cations, and the electrodes are strained onto it. Unless a change is named, the film starts stoichiometric, with each face ending in half of a plane of O, one for each outermost cation. Polarisation is counted from the cubic fluorite's, with every O kept between its two planes of cations.", "method": "Plane-wave PAW DFT in VASP 6.6.1 at 520 eV, with 2 irreducible k-points, Gaussian smearing of 0.15 eV and no spin. For each face the learned potential PET-MAD proposed structures, from a basin-hopping search of the registry and the outermost atoms' places, at one orientation of the electrode. Where it found several low ones, they were ranked by three DFT steps each, in a film of 6 cation planes whose middle was held as in the bulk. The whole stack's atoms and its third cell vector were then relaxed in r²SCAN+rVV10, with PET-MAD proposing the steps. Every other method is a single point on that structure. A barrier is the distance from the Fermi level to the film's band edge, extrapolated to its outermost cations along the straight line of the electrostatic potential at its middle's atoms, whose slope is the field. In a polar (001) fluorite that line is fitted with a tail from each face, which falls to 31% a plane, so its field is the one that the middle would have without the faces' distortions. r²SCAN+rVV10's edges are those of a crystal that repeats the film's middle, on a Γ-centred mesh and without spin–orbit coupling. Each other method's edges are those, moved by its difference from r²SCAN+rVV10 in the bulk. r²SCAN+rVV10, PBEsol, LDA and RPBE, whose gaps are too small, are each self-consistent in the whole stack, as is TASK, whose gap is wider. The values with HSE06's edges keep r²SCAN+rVV10's potential and Fermi level in the stack. The polarisation is the Berry phase of the crystal that repeats the middle, and the displacement field adds the electrons' response to the film's field, by PBEsol's optical permittivity. A layer's offset is null where it lacks a fifth or more of the bulk's anions. A contact is a pair within 1.2 times the sum of its covalent radii, and isn't a bond where anions lie between two metals.", "known_errors": "These ideal interfaces miss our marks against measured ones, which are rough, oxidised and full of defects. Our 52 barriers with HSE06's edges are a mean of 0.6 eV (28%) off, counting three that we couldn't calculate as wholly wrong, and their changes between electrodes 0.47 eV (94%), with 71% of signs right. In GaN the Fermi level always came out too near the valence band, by up to 1.2 eV. In our own tests, HSE06 in the whole stack differed from its edges alone by a mean of 0.15 eV, and by up to 0.7 (25%). An electrode twice as thick moved two stacks' barriers by up to 0.07 eV (3%), and Quantum ESPRESSO matched VASP's PBEsol barriers to a mean of 0.01 eV (under 1%). The barriers' changes on switching also miss our mark. Eight are a mean of 0.7 eV (130%) from measured ones, which is worse than guessing no change. SrRuO₃'s screening length on BaTiO₃ is 2.1 and 3.4 times two measured ones. An electrode twice as thick moved two stacks' changes by 0.05 eV (14 and 10%). Faces of nearly the same energy can have very different barriers, and the search can miss a lower one. Between HfO₂, Hf₀.₅Zr₀.₅O₂ and ZrO₂ on one electrode, beyond the usual shift between those films, 30% of the barriers differed by over 0.25 eV (14% of their mean), and the worst by 2.5 eV, which can reverse the change on switching. So such a difference may come from the face that was found, and not from the film or electrode.", "numerical_checks": "The relaxation took 6 DFT points, and left a largest force of 0.027 eV/Å. With the faces' tails fitted, r²SCAN+rVV10's voltage across the film, as the top's barrier less the bottom's, is 0.48 V, where a plain line gives 0.37. A single point with spin ended with no moment over 0.05 µB. A finer k-mesh moves PBEsol's barriers by up to 0.009 eV (0.2% of its gap), and the voltage across the film from 0.443 to 0.451 V (by 2%).", "the_film's_bulk": {"lattice": "stress-free", "atoms_in_its_cell": 12, "that_cell's_r²SCAN+rVV10_edges_A": [5.221, 5.012, 5.035], "angles_deg": [90.0, 90.0, 90.0], "gaps_eV": {"r²SCAN+rVV10": 4.95, "PBEsol": 4.36, "LDA": 4.28, "RPBE": 4.54, "TASK": 5.82, "HSE06": 6.12}, "the_polar_phase's_r²SCAN+rVV10_polarisation_across_the_film_uC_per_cm2": 54.8, "its_PBEsol_optical_permittivity": 5.0}, "the_electrodes": {"crystal": "bcc W", "face": "W(110)", "r²SCAN+rVV10_bulk_a_b_c_A": [3.153, 3.153, 3.153], "principal_strains_to_fit_the_film_percent": [1.7, -0.1], "atomic_planes": 5, "atoms_in_its_first_plane": {"W": 11}}, "on_switching": {"about": "The downward state is the upward one inverted. Each polarity has its own lowest interfaces, so these include any change in their bonding or registry, which a real electrode may not follow. The effective screening length is ε₀ times the barrier's change over the displacement field's, and is negative where that bonding outweighs the imperfect screening.", "either_electrode": {"electron_barrier_with_the_polarisation_pointing_away_less_towards_it_eV": {"r²SCAN+rVV10": -0.48, "PBEsol": -0.44, "LDA": -0.44, "RPBE": -0.45, "TASK": -0.52, "the_methods_agree_in_sign": "yes", "PBEsol_on_a_finer_k-mesh": -0.45}, "r²SCAN+rVV10_effective_screening_length_A": -0.037}}, "polarised_upwards": {"outcome": "It stays polar, with 105% of the bulk's polarisation across its middle.", "between_the_outermost_cation_planes_A": 22.57, "barriers_at_the_bottom_and_top_eV": {"HSE06's edges on r²SCAN+rVV10's line-up": {"for_electrons": [2.3, 2.78], "for_holes": [3.85, 3.37]}, "r²SCAN+rVV10": {"for_electrons": [1.87, 2.36], "for_holes": [3.1, 2.62]}, "PBEsol": {"for_electrons": [1.59, 2.04], "for_holes": [2.8, 2.36]}, "LDA": {"for_electrons": [1.52, 1.96], "for_holes": [2.79, 2.35]}, "RPBE": {"for_electrons": [1.73, 2.18], "for_holes": [2.85, 2.39]}, "TASK": {"for_electrons": [2.34, 2.87], "for_holes": [3.5, 2.98]}, "PBEsol_on_a_finer_k-mesh": {"for_electrons": [1.59, 2.04], "for_holes": [2.8, 2.35]}}, "upward_field_in_the_film_MV_per_cm": {"r²SCAN+rVV10": 2.1, "PBEsol": 2.0, "LDA": 1.9, "RPBE": 2.0, "TASK": 2.3}, "r²SCAN+rVV10_in_the_middle": {"upward_polarisation_of_its_structure_at_no_field_uC_per_cm2": 57.7, "upward_displacement_field_uC_per_cm2": 58.7, "strain_across_the_film_percent": -0.1}, "r²SCAN+rVV10_cation_planes_from_the_bottom": {"height_A": [0.0, 2.49, 5.01, 7.53, 10.05, 12.56, 15.08, 17.59, 20.09, 22.57], "cations'_offset_above_their_layer's_anions_A": [null, 0.29, 0.3, 0.3, 0.3, 0.3, 0.3, 0.31, 0.31, null], "that_offset_in_the_bulk_A": [0.29, 0.29, 0.29, 0.29, 0.29, 0.29, 0.29, 0.29, 0.29, 0.29], "states_at_the_Fermi_level_per_eV_and_cation": [0.11, 0.0057, 0.00027, 1.7e-05, 1.4e-06, 3.8e-06, 5.7e-05, 0.00069, 0.0091, 0.25], "cations'_mean_Bader_charge_e": [2.44, 2.65, 2.65, 2.65, 2.65, 2.66, 2.66, 2.66, 2.65, 2.29]}, "r²SCAN+rVV10_interfaces": {"bottom": {"outermost_cations_to_the_electrode's_first_plane_A": 2.79, "that_plane's_buckling_A": 0.24, "outermost_non-metals'_heights_beyond_those_cations_A": {"O": [1.12, 1.19, 1.21, 1.35, 1.36, 1.48]}, "contacts_from_the_film_to_the_electrode": [{"pair": "O–W", "per_nm2": 19.1, "shortest_and_mean_A": [2.06, 2.18]}, {"pair": "Hf–W", "per_nm2": 28.0, "shortest_and_mean_A": [2.92, 3.43]}], "Bader_charge_of_the_electrode's_nearer_half_e_per_nm2": 3.22, "outermost_non-metals'_mean_Bader_charges_e": {"O": -1.25}, "search": "PET-MAD relaxed 192 structures, and DFT tried 4. In J/m² over the chosen one they had 0.00, 0.03, 0.07, 0.11 in r²SCAN+rVV10, roughly, and 0.00, 0.03, 0.05, 0.09 on PET-MAD."}, "top": {"outermost_cations_to_the_electrode's_first_plane_A": 2.55, "that_plane's_buckling_A": 0.37, "outermost_non-metals'_heights_beyond_those_cations_A": {"O": [0.28, 0.32, 0.43, 0.47, 0.51, 0.87]}, "contacts_from_the_film_to_the_electrode": [{"pair": "O–W", "per_nm2": 8.9, "shortest_and_mean_A": [2.02, 2.1]}, {"pair": "Hf–W", "per_nm2": 30.6, "shortest_and_mean_A": [2.82, 3.27]}], "Bader_charge_of_the_electrode's_nearer_half_e_per_nm2": -0.14, "outermost_non-metals'_mean_Bader_charges_e": {"O": -1.26}, "search": "PET-MAD relaxed 192 structures, and DFT tried 4. In J/m² over the chosen one they had 0.00, 0.09, 0.09, 0.14 in r²SCAN+rVV10, roughly, and 0.00, 0.10, 0.14, 0.21 on PET-MAD."}}, "r²SCAN+rVV10_structure": {"formula": "O120Hf60W55", "cell_A": [[5.221, 0.0, 0.0], [0.0, 15.035, 0.0], [-1.265, 4.056, 36.751]], "only_these_atoms_are_printed": "those from 0.7 Å inside the outermost cations' planes to 3.7 Å outside", "atoms_x_y_z_A": "W 0.60 14.55 -2.92; W 3.36 13.06 -2.91; W 2.07 6.26 -2.89; W 3.83 10.50 -2.85; W 4.88 4.95 -2.84; W 1.47 9.17 -2.74; W 2.41 3.44 -2.74; W 0.94 11.78 -2.73; W 2.93 0.76 -2.72; W 5.21 2.05 -2.71; W 4.34 7.57 -2.68; O 1.31 4.88 -1.48; O 3.30 9.12 -1.36; O 4.10 3.66 -1.35; O 0.65 13.36 -1.21; O 3.22 14.23 -1.19; O 0.55 8.30 -1.12; Hf 4.98 14.93 -0.06; Hf 2.38 7.62 -0.04; Hf 2.36 12.64 -0.02; Hf 5.00 9.98 -0.01; Hf 2.51 2.53 0.03; Hf 5.04 4.99 0.09; O 0.74 1.60 0.59; O 3.33 5.96 0.68; O 3.32 10.98 0.69; Hf 2.76 0.08 22.53; Hf 0.02 12.51 22.55; Hf 2.68 9.93 22.55; Hf 0.15 2.62 22.57; Hf 0.09 7.67 22.59; Hf 2.79 4.78 22.63; O 2.09 1.96 22.85; O 4.72 0.73 22.89; O 0.79 10.68 23.00; O 3.34 11.78 23.04; O 4.11 6.18 23.08; O 1.48 6.28 23.44; W 2.12 2.21 24.95; W 4.88 0.71 24.97; W 0.74 10.34 25.01; W 3.20 11.77 25.05; W 1.53 4.90 25.14; W 1.33 7.65 25.14; W 4.05 6.29 25.14; W 4.42 3.54 25.15; W 3.65 9.00 25.17; W 2.59 14.45 25.29; W 0.28 13.12 25.32"}}, "run_times": ["r²SCAN+rVV10 relaxation of the film's bulk crystal in VASP (12 atoms): 678 s on 32 vCPUs (AMD EPYC).", "r²SCAN+rVV10, PBEsol, LDA, RPBE, TASK band edges of the film's bulk crystal in VASP (12 atoms): 100 s on 32 vCPUs (AMD EPYC).", "HSE06 band edges of the film's bulk crystal in VASP (12 atoms): 1,671 s on 32 vCPUs (AMD EPYC).", "r²SCAN+rVV10 Berry phases and PBEsol optical permittivity of the film's bulk crystal in VASP (12 atoms): 1,045 s on 32 vCPUs (AMD EPYC).", "r²SCAN+rVV10 relaxation of an electrode's bulk crystal in VASP (2 atoms): 181 s on 16 vCPUs (AMD EPYC).", "search for an interface's structure with the learned potential PET-MAD, 2 runs (127 atoms): 709 to 821 s each on 32 vCPUs (AMD EPYC).", "first relaxation of a capacitor with the learned potential PET-MAD, 8 runs (163 to 235 atoms): 16 to 66 s each on 8 vCPUs (AMD EPYC, Intel Xeon).", "r²SCAN+rVV10 relaxation of a capacitor in VASP, with steps from PET-MAD, 8 runs (163 to 235 atoms): 1,490 to 6,951 s each on 32 vCPUs (AMD EPYC, Intel Xeon).", "r²SCAN+rVV10 single point of a capacitor in VASP, with Bader charges by critic2 (235 atoms): 1,898 s on 32 vCPUs (Intel Xeon).", "PBEsol, LDA, RPBE single points of a capacitor in VASP (235 atoms): 3,136 s on 32 vCPUs (AMD EPYC).", "PBEsol single point of a capacitor in VASP (235 atoms): 1,360 s on 32 vCPUs (Intel Xeon).", "r²SCAN+rVV10 single point of a capacitor with spin in VASP (235 atoms): 4,939 s on 32 vCPUs (Intel Xeon).", "TASK single point of a capacitor in VASP (235 atoms): 1,906 s on 32 vCPUs (AMD EPYC).", "r²SCAN+rVV10 band edges and Berry phase of a crystal that repeats the film's middle in VASP (12 atoms): 69 s on 32 vCPUs (Intel Xeon)."]}